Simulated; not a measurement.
{"formula": "CdAl4O7", "space_group": "C2/c", "property": "band gap under pressure", "method": {"name": "r²SCAN, from cells of slightly less and more volume with the shape and atoms relaxed, at 0 K", "program": "dft", "known_error": "In our tests of r²SCAN on nine mostly stiff crystals without moments, the gap's dE/d ln V was on average 1.0 eV from the measured one and its dE/dP 7 meV per GPa, though a soft crystal's error per GPa can be many times that."}, "notes": ["The remaining notes are on the crystal's structure and ground state.", "The gap in r²SCAN is typically 20 to 30% too narrow, by our tests."], "structure": {"cell": {"a": 12.629, "b": 8.854, "c": 5.417, "beta": 105.39}, "sites": [["Cd", "4e", 0, 0.2101, 0.25], ["Al", "8f", 0.1226, 0.4383, 0.7388], ["Al", "8f", 0.1578, 0.0835, 0.8159], ["O", "4e", 0, 0.4712, 0.25], ["O", "8f", 0.1144, 0.0652, 0.0963], ["O", "8f", 0.1162, 0.2504, 0.648], ["O", "8f", 0.1962, 0.4461, 0.0715]], "relaxed_in": "r²SCAN", "starting_structure": "a calculated one from the Materials Project"}, "values": {"gap_slope_with_pressure_meV_per_GPa": 52.6, "gap_slope_with_log_volume_eV": -7.33, "least_direct_gap_slope_with_log_volume_eV": -7.33, "hydrostatic_bulk_modulus_GPa": 140}, "ground_state": {"method": "r²SCAN", "program": "dft", "energy_above_hull_meV_per_atom": 20, "band_gap_eV": 3.8, "magnetic_order": "none"}, "notes_on_the_results": {"notes": ["With 2% less and more volume (steps of 0.02 in ln V), and the shape and atoms relaxed, the pressure changes by +2.90 and −2.68 GPa, which is a bulk modulus of 140 GPa. Each 1% of volume changes a by 0.39%, b by 0.29% and c by 0.31%, and the angles too.", "The r²SCAN gap changes by +143 meV when squeezed and by −150 meV when stretched, so dE/d ln V is −7.33 eV and dE/dP is 52.6 meV per GPa.", "The gap stays direct, so the least direct gap has nearly the same slope."]}, "run_times": {"this_property": ["r²SCAN relaxation in a fixed cell, 7 runs (24 atoms, 147 k-points): from 17 s (3 steps) to 24 s (4 steps) on 16 vCPUs (AMD EPYC), summing to 2.5 min.", "r²SCAN single point with band energies, 3 runs (24 atoms, 36 k-points): from 9 s to 12 s (both of those: bands at 58 k-points) on 16 vCPUs (AMD EPYC), summing to 30 s.", "Together these used 47 vCPU-minutes."]}}